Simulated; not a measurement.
{"formula": "CuSnAs2", "space_group": "Pmn2_1", "property": "orbital make-up of the electronic states", "method": {"name": "r²SCAN, with Löwdin's projections of the states", "program": "our DFT code", "known_error": "In our tests on 61 crystals, our DFT code and VASP agreed within 0.05 eV on a centre and 1 point on a share nine times in ten, but another choice of orbitals often changes a share by 10 to 60% of itself, and typically moves a centre by 0.1 eV, or by 0.3 for an early metal's d and 0.7 for a metal's p."}, "notes": ["Our DFT code projects the states on free atoms' orbitals, made orthogonal by Löwdin's method, and our own script averages over energy, so counts and shares are approximate.", "A shell's centre is the mean energy of the middle 80% of its filled states, over all its element's atoms, and its marks are the means around their 10% and 90% points. Its count includes its share of the bonds, so a formally empty shell has one too.", "Energies are from the Fermi level, and states are counted down to −12 eV, or −17 for Sn 5s, Sn 5p, As 4s and As 4p. A shell may have gaps between its marks, so its centre is a mean and needn't be a level. Weight in a distant band can pull a mark far out, and the centre too.", "Densities of states are of both spins, and are converged to about 5%, except beside narrow peaks and in dips. Those at the Fermi level are averaged over about 0.1 eV, so beside a steep edge they take in its tail.", "The rest of the states lies in shells that aren't named, such as most elements' outer s, or in no orbital, as between the atoms. Most metals' empty p shells aren't projected on, so their neighbours' counts and shares take in part of that weight.", "These states are calculated without spin–orbit coupling, which would split Sn 5p."], "structure": {"cell": {"a": 4.121, "b": 8.253, "c": 5.581}, "sites": [["Cu", "2a", 0, 0.1146, 0], ["Sn", "2a", 0, 0.6465, 0.0409], ["As", "2a", 0, 0.353, 0.2387], ["As", "2a", 0, 0.9101, 0.2993]], "relaxed_in": "r²SCAN", "starting_structure": "a calculated one from the Alexandria database"}, "values": {"filled_shells": {"Cu 3d": {"electrons_per_atom": 9.7, "centre_eV": -2.98, "lower_mark_eV": -3.9, "upper_mark_eV": -1.6}, "Sn 5s": {"electrons_per_atom": 1.4, "centre_eV": -7.8, "lower_mark_eV": -12.2, "upper_mark_eV": -3.9}, "Sn 5p": {"electrons_per_atom": 2.2, "centre_eV": null, "lower_mark_eV": null, "upper_mark_eV": -1.3}, "As 4s": {"electrons_per_atom": 1.7, "centre_eV": -10.93, "lower_mark_eV": -12.3, "upper_mark_eV": -4.8}, "As 4p": {"electrons_per_atom": 3.7, "centre_eV": -3.03, "lower_mark_eV": -6.0, "upper_mark_eV": -0.6}}, "states_at_the_fermi_level_per_eV_per_atom": 0.44, "mean_states_per_eV_per_atom_in_ranges_from_the_fermi_level": {"−1.5 to 0 eV": 0.51, "−0.3 to 0 eV": 0.5, "0 to 0.3 eV": 0.36, "0 to 1.5 eV": 0.2}, "shares_at_the_fermi_level_percent": {"As 4p": 62, "Cu 3d": 19, "Sn 5p": 7, "As 4s": 4, "Sn 5s": 2, "the rest": 5}, "states_at_the_fermi_level_per_eV_per_atom_of_its_element": {"Cu 3d": 0.34, "Sn 5s": 0.035, "Sn 5p": 0.13, "As 4s": 0.034, "As 4p": 0.55}}, "ground_state": {"method": "r²SCAN", "program": "our DFT code", "energy_above_hull_meV_per_atom": 74, "magnetic_order": "none"}, "notes_on_the_results": {"notes": ["Part of Sn 5p lies far down, among the s bands, which pull its lower mark down to −11.4 eV, and can pull its centre too, which comes out at −4.25 eV, so neither is given as a value.", "Within 1.5 eV of the Fermi level the density of states, per eV and atom and averaged over about 0.1 eV, is highest (0.74) at the lower end of that range. Within 1.5 eV of the Fermi level it is lowest (0.067) at +1.10 eV."]}, "run_times": {"this_property": ["Our DFT code, r²SCAN single point with density of states (8 atoms, 315 k-points, 1,536-point k-mesh for the density of states): 60 s on 16 vCPUs (Intel Xeon)."]}}